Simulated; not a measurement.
{"formula": "BaSb2S4", "space_group": "Cmcm", "property": "spin–orbit splittings at the band edges", "method": {"name": "r²SCAN with spin–orbit coupling", "program": "dft", "known_error": "In our tests on 11 semiconductors with no atom heavier than tellurium, r²SCAN's split-off energies were typically 5% under the measured ones (in Carrier and Wei, arXiv:cond-mat/0403409), while its gaps are usually too narrow, and its spin splittings have had only one test against measurement (Sakano et al., arXiv:1205.3005)."}, "notes": ["The bands, and so the gap, were made self-consistent with spin–orbit coupling, with no atom moved.", "The crystal has an inversion, which with time reversal keeps every level twofold, so no band's spins are split.", "Coordinates of k are in the reciprocal axes of the conventional cell.", "The remaining notes are on the crystal's structure and ground state.", "With spin–orbit coupling a gap in r²SCAN+rVV10 is usually too narrow, so it needn't be nearer the real one than the gap without."], "caution": "The crystal's structure or ground state is in some doubt; see the notes after the results.", "structure": {"cell": {"a": 4.035, "b": 13.116, "c": 13.584}, "sites": [["Ba", "4c", 0, 0.109, 0.25], ["Sb", "8f", 0, 0.3658, 0.0682], ["S", "4a", 0, 0, 0], ["S", "4c", 0, 0.4329, 0.25], ["S", "8f", 0, 0.2658, 0.612]], "relaxed_in": "r²SCAN+rVV10", "starting_structure": "a calculated one from the Alexandria database"}, "values": {"r²SCAN_gap_without_the_coupling_eV": 0.41, "r²SCAN_gap_with_the_coupling_eV": 0.3, "valence_top_at": "zone-boundary point k = (0, 1, 0)", "conduction_bottom_at": "zone-boundary point k = (0, 1, 0)", "valence_spin_splitting_meV": 0, "valence_spin_splitting_coefficient_α_eV_Å": 0, "conduction_spin_splitting_meV": 0, "conduction_spin_splitting_coefficient_α_eV_Å": 0}, "ground_state": {"method": "r²SCAN+rVV10", "program": "dft", "energy_above_hull_meV_per_atom": 102, "magnetic_order": "none"}, "notes_on_the_results": {"notes": ["Without the coupling, neither edge is a threefold level that lies clear of the other bands, so no split-off energy is given.", "The remaining notes are on the crystal's structure and ground state.", "The crystal lies 102 meV per atom above another structure of this formula, a measured one (COD 1536099) in space group P2_1/c.", "In r²SCAN+rVV10, a gap as narrow as this crystal's is often half the real one, or less."]}, "run_times": {"this_property": ["r²SCAN single point, 2 runs (14 atoms): 12 s (24 k-points) and 25 s (108 k-points) on 4 vCPUs (Intel Xeon).", "r²SCAN single point with band energies (14 atoms, 80 k-points, bands at 86 k-points): 15 s on 16 vCPUs (Intel Xeon).", "r²SCAN single point with band energies (14 atoms, 80 k-points, bands at 11 k-points): 17 s on 4 vCPUs (Intel Xeon).", "r²SCAN+SOC single point with band energies (14 atoms, 48 k-points, with a search for the band edges over many further k-points): 18 s on 16 vCPUs (Intel Xeon).", "Together these used 12 vCPU-minutes."]}}